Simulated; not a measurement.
{"formula": "ScPd2Zn3", "space_group": "P6/mmm", "property": "orbital make-up of the electronic states", "method": {"name": "r²SCAN, with Löwdin's projections of the states", "program": "our DFT code", "known_error": "In our tests on 61 crystals, our DFT code and VASP agreed within 0.05 eV on a centre and 1 point on a share nine times in ten, but another choice of orbitals often changes a share by 10 to 60% of itself, and typically moves a centre by 0.1 eV, or by 0.3 for an early metal's d and 0.7 for a metal's p."}, "notes": ["Our DFT code projects the states on free atoms' orbitals, made orthogonal by Löwdin's method, and our own script averages over energy, so counts and shares are approximate.", "A shell's centre is the mean energy of the middle 80% of its filled states, over all its element's atoms, and its marks are the means around their 10% and 90% points. Its count includes its share of the bonds, so a formally empty shell has one too.", "In our tests against measurement (in arXiv:1505.05245 and arXiv:2007.11150), r²SCAN put the d states of Zn and Cd 1.6 to 3.2 eV too high.", "Energies are from the Fermi level, and states are counted down to −12 eV, or −17 for Sc 3d and Zn 3d. A shell may have gaps between its marks, so its centre is a mean and needn't be a level. Weight in a distant band can pull a mark far out, and the centre too.", "Densities of states are of both spins, and are converged to about 5%, except beside narrow peaks and in dips. Those at the Fermi level are averaged over about 0.1 eV, so beside a steep edge they take in its tail.", "The d shell of Sc is wide enough to take in part of the neighbours' states, so its weight in the filled states and at the Fermi level can be too high."], "caution": "Some of these results are doubtful; see the notes after them.", "values": {"filled_shells": {"Sc 3d": {"electrons_per_atom": 1.8, "centre_eV": -1.89, "lower_mark_eV": -5.3, "upper_mark_eV": -0.1}, "Pd 4d": {"electrons_per_atom": 9.5, "centre_eV": -3.4, "lower_mark_eV": -5.1, "upper_mark_eV": -2.0}, "Zn 3d": {"electrons_per_atom": 10.0, "centre_eV": -7.54, "lower_mark_eV": -8.1, "upper_mark_eV": -7.0}}, "states_at_the_fermi_level_per_eV_per_atom": 0.53, "mean_states_per_eV_per_atom_in_ranges_from_the_fermi_level": {"−1.5 to 0 eV": 0.38, "−0.3 to 0 eV": 0.5, "0 to 0.3 eV": 0.61, "0 to 1.5 eV": 0.44}, "shares_at_the_fermi_level_percent": {"Sc 3d": 45, "Pd 4d": 9, "Zn 3d": 1, "the rest": 46}, "states_at_the_fermi_level_per_eV_per_atom_of_its_element": {"Sc 3d": 1.42, "Pd 4d": 0.14, "Zn 3d": 0.012}}, "structure": {"cell": {"a": 5.071, "c": 4.31}, "sites": [["Sc", "1a", 0, 0, 0], ["Pd", "2c", "1/3", "2/3", 0], ["Zn", "3g", 0.5, 0, 0.5]], "relaxed_in": "r²SCAN", "starting_structure": "a calculated one from the Alexandria database"}, "ground_state": {"method": "r²SCAN", "program": "our DFT code", "energy_above_hull_meV_per_atom": 5, "magnetic_order": "none"}, "notes_on_the_results": {"notes": ["Within 1.5 eV of the Fermi level the density of states, per eV and atom and averaged over about 0.1 eV, is highest (0.66) at +0.25 eV. It stays above half of that from −1.03 to +0.58 eV. Within 1.5 eV of the Fermi level it is lowest (0.29) at +0.70 eV.", "The rest of the states lies in shells that aren't named, such as most elements' outer s, or in no orbital, as between the atoms. At the Fermi level it is so large that the named shells are a poor description. Most metals' empty p shells aren't projected on, so their neighbours' counts and shares take in part of that weight."]}, "run_times": {"this_property": ["Our DFT code, r²SCAN single point with density of states (6 atoms, 8×8×8 k-mesh, 15×15×15 k-mesh for the density of states): 29 s on 4 vCPUs (AMD EPYC)."]}}